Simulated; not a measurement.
{"material": "amorphous Zn₆₆In₂₉Si₅ oxide", "nominal_atomic_percent": {"In": 13.21, "O": 54.44, "Si": 2.28, "Zn": 30.07}, "how_its_cells_were_made": "The learned potential PET-MAD-S 1.6 cooled 6 melts of about 101 atoms (starting temperature 2700 to 3200 K) at 60 to 210 K/ps, with its pressure corrected to DFT's, to 45% of their starting temperature, and then to 300 K in a few ps. VASP, in r²SCAN+rVV10 without spin, then relaxed each glass's atoms and volume at 0 K. Springs kept the hot anions from pairing. So fast a quench leaves more disorder than a real glass has, and the composition may really crystallise or unmix.", "cell": "Number 5 of 6. One cell's values scatter about the glass's.", "atoms_in_the_cell": {"In": 14, "O": 56, "Si": 2, "Zn": 31}, "structure": {"method": "A learned potential's quench, last relaxed in r²SCAN+rVV10 by our DFT code.", "cubic_cell_side_angstrom": 10.981, "positions_angstrom": {"In": [[5.2, 0.43, 2.4], [10.18, 0.84, 0.15], [9.82, 2.0, 5.24], [2.04, 2.58, 8.62], [3.9, 7.35, 7.01], [5.17, 1.97, 9.83], [2.4, 10.56, 9.72], [2.57, 5.5, 1.59], [0.11, 5.46, 3.77], [5.49, 3.92, 1.92], [10.78, 4.1, 0.22], [0.36, 7.85, 0.93], [1.33, 5.6, 8.7], [7.46, 6.25, 3.79]], "O": [[3.01, 1.58, 10.28], [2.17, 4.81, 3.97], [8.02, 8.16, 4.83], [0.26, 10.56, 9.77], [2.07, 0.57, 7.85], [9.43, 6.42, 2.91], [10.43, 6.32, 7.92], [7.28, 7.65, 2.06], [7.77, 5.59, 5.79], [0.84, 1.62, 4.6], [8.6, 4.18, 8.24], [3.5, 7.73, 4.8], [7.66, 2.55, 6.07], [10.27, 9.28, 7.6], [5.39, 5.73, 3.05], [5.59, 2.31, 3.19], [3.98, 0.03, 5.11], [0.65, 0.85, 1.62], [9.88, 1.24, 7.23], [1.43, 9.86, 3.63], [8.82, 2.41, 0.82], [7.68, 4.37, 2.32], [6.02, 9.88, 3.43], [5.01, 6.84, 8.91], [2.95, 2.76, 6.54], [2.07, 9.01, 0.32], [9.65, 7.65, 10.74], [10.41, 3.9, 2.26], [8.76, 10.28, 10.91], [3.96, 6.69, 0.61], [8.67, 2.24, 3.48], [10.14, 9.18, 2.24], [7.64, 7.16, 8.32], [5.88, 3.73, 10.88], [0.62, 3.84, 7.82], [3.37, 3.66, 1.43], [5.65, 3.66, 8.25], [3.18, 0.63, 2.35], [0.15, 7.33, 5.0], [3.71, 9.24, 8.88], [1.99, 7.28, 7.71], [9.36, 10.82, 4.68], [1.32, 6.89, 2.48], [3.11, 4.46, 9.0], [5.53, 8.51, 6.52], [1.08, 5.72, 10.91], [8.96, 4.92, 10.74], [6.4, 9.09, 9.59], [6.76, 6.59, 10.73], [5.57, 0.55, 0.39], [7.19, 10.58, 6.6], [10.54, 4.07, 5.26], [4.64, 5.58, 6.14], [7.39, 1.59, 9.39], [5.09, 0.81, 8.06], [0.09, 2.45, 10.02]], "Si": [[6.47, 7.48, 9.41], [8.88, 3.24, 2.24]], "Zn": [[7.02, 4.24, 7.01], [0.26, 7.76, 6.87], [7.77, 3.4, 10.14], [2.36, 0.52, 4.28], [10.75, 10.89, 3.29], [1.62, 3.32, 5.22], [1.96, 10.22, 1.79], [6.89, 2.37, 4.44], [7.04, 10.84, 10.36], [3.7, 0.93, 6.71], [4.13, 4.1, 7.14], [9.97, 2.84, 8.32], [0.28, 0.02, 7.79], [4.73, 9.27, 4.81], [3.63, 7.96, 10.24], [1.77, 8.08, 4.14], [5.52, 9.88, 7.93], [2.4, 1.99, 1.22], [9.01, 6.07, 9.19], [4.94, 5.0, 9.66], [5.61, 7.06, 1.42], [9.63, 5.09, 6.62], [7.47, 10.07, 4.63], [3.86, 5.79, 4.39], [7.24, 7.48, 6.47], [9.82, 9.16, 9.51], [9.04, 10.34, 6.62], [7.03, 1.34, 7.48], [9.74, 8.2, 3.9], [8.39, 6.23, 1.06], [8.47, 8.93, 1.27]]}}, "density": {"method": "The volume that VASP's r²SCAN+rVV10 gave after the learned potential's quench.", "known_error": "It was 4% from the measured density (root mean square) in 45 oxide glasses and dense films.", "g_per_cm3": 5.75}, "thermal_conductivity": {"method": "Calculated by the harmonic theory of Allen and Feldman, in r²SCAN+rVV10 without spin, by our plane-wave PAW DFT code. That relaxed the cell's atoms again at its volume, to 0.003 eV/Å, and found its force constants by perturbation theory, at 500 eV and Γ. They were interpolated to 4×4×4 wavevectors, with the long-ranged forces of the Born charges. A mode's diffusivity sums its couplings to the others by the heat flux, and we gave that sum's delta function a Gaussian's standard deviation of 0.9 meV, which is four spacings of the lower half of the modes. The modes have Bose–Einstein statistics, and the structure is frozen at every temperature. Anharmonicity, the long free paths of sound waves, any electrons' heat and a film's interfaces are left out.", "known_error": "It usually reads low, and it failed its check on films. For about 55 bulk oxide glasses at room temperature, it gave a median 0.8 of the measured value, and 0.65 to 1.1 for eight in ten. About a quarter of those were measured as diffusivities, which we multiplied by our own heat capacities. For 19 oxide and nitride films the median was 0.8 too, but that range was 0.5 to 1.6, and it predicted the changes between one laboratory's films no better than assuming none. In–Zn and In–Ga–Zn oxides read 0.45 to 0.75, and no oxide of Hf or Zr could be checked. Other temperatures are nearly unchecked, and the cold values can be much lower still, as Si₃N₄'s was at 100 K.", "at_300_k_w_per_m_k": 0.698, "along_x_y_and_z_at_300_k_w_per_m_k": [0.703, 0.708, 0.684], "by_temperature_w_per_m_k": {"100 K": 0.426, "150 K": 0.54, "200 K": 0.615, "250 K": 0.664, "300 K": 0.698, "400 K": 0.738, "500 K": 0.759, "600 K": 0.772}}, "dielectric_response": {"method": "Perturbation theory in r²SCAN+rVV10 by our DFT code, on a shifted 2×2×2 mesh, with the ions' part from the harmonic modes at Γ. One soft mode can dominate that part in a cell.", "known_error": "These weren't themselves checked against measurements. In 356 oxide cells both constants were a median 2% above those of a method in VASP, whose static constant erred by about 25% against measured oxides. That one was 1.6 to 1.8 times too high for five of nine films with much La or Zr, and only 0.4 to 0.6 of the four highest measured constants, those of Nb₂O₅, SrTa₂O₆, LaLuO₃ and a bismuth borate.", "electronic_dielectric_constant": 4.33, "static_dielectric_constant": 12.8, "mean_born_charges_e": {"In": 3.12, "O": -2.05, "Si": 3.18, "Zn": 2.09}}, "notes_on_the_results": {"remarks": ["1 of the 6 melts showed Bragg peaks at first, and ended amorphous only when cooled again, faster."]}, "run_times": ["r²SCAN+rVV10 relaxation, perturbation theory with a field and Allen–Feldman sums in our DFT code (103 atoms): 713 s on 16 vCPUs (AMD EPYC)."]}